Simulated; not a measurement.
{"formula": "LaFeAsO", "space_group": "P4/nmm", "property": "altermagnetism and spin splitting", "method": {"name": "r²SCAN", "program": "dft", "known_error": "Its classing of a given order agreed with a second analysis for all 137 antiferromagnets in our tests, so it is as sure as the calculated order and structure."}, "notes": ["These values belong to the calculated collinear order, which may well not be the real one, and another order would have others.", "In the calculated order, spins are opposed in half of the Fe–Fe pairs at 2.87 Å and in all at 4.06 Å. The real crystal's pattern can be another.", "The remaining notes are on the crystal's structure and ground state.", "In square sheets of Fe in tetrahedra, r²SCAN gives moments that are too large, and often a gap. Real crystals with such sheets are mostly metals, with smaller moments or, as in FeSe and LiFeAs, no magnetic order.", "r²SCAN can choose the wrong magnetic order, or give one to a crystal that really has none."], "caution": "The crystal's structure or ground state is in some doubt; see the notes after the results.", "structure": {"origin_choice": 2, "cell": {"a": 4.06, "c": 8.882}, "sites": [["La", "2c", 0.25, 0.25, 0.3617], ["Fe", "2a", 0.75, 0.25, 0], ["As", "2c", 0.25, 0.25, 0.8454], ["O", "2b", 0.75, 0.25, 0.5]], "relaxed_in": "r²SCAN", "starting_structure": "a measured one from the Crystallography Open Database"}, "values": {"is_altermagnet": false, "largest_spin_moment_within_a_sphere_μB": 2.91}, "measured": ["Measured: ordered moment 0.6 μB (for Fe, neutron powder diffraction).", "Measured: ordered moment 0.63 μB (for Fe, in the low-temperature orthorhombic phase, at 2 K, by neutron diffraction, on a powder)."], "ground_state": {"method": "r²SCAN", "program": "dft", "energy_above_hull_meV_per_atom": 0, "magnetic_order": "antiferromagnetic"}, "notes_on_the_results": {"notes": ["It isn't an altermagnet, since a translation takes one spin's atoms to the other's, which makes the two spins' bands the same at every k-point. None of the orders that were searched is one.", "The remaining notes are on the crystal's structure and ground state.", "In its magnetic order, a distortion strains the crystal by up to 1.1%, which is averaged out in the structure that is given."]}}